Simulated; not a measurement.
{"formula": "Pd3Al2", "space_group": "I4/mmm", "property": "electric field gradients and quadrupole couplings", "method": {"name": "r²SCAN", "program": "our DFT code", "known_error": "In our tests on 74 crystals, 83 quadrupole couplings of various elements lay typically 10% from the measured ones, and within 25% four times in five, though small ones can be far off."}, "notes": ["The gradients are for atoms at rest. Vzz is the tensor's principal value of largest size. A coupling is the size of eQVzz/h, for the isotope's tabulated quadrupole moment Q (Stone, IAEA, INDC(NDS)-0833, 2021). A site's number counts its element's sites in the structure's order."], "caution": "Some of these results are doubtful; see the notes after them.", "values": {"sites": {"Pd1": {"Vzz_1e21_V_per_m2": -3.47, "asymmetry": 0.0, "isotope": "105Pd", "quadrupole_coupling_size_MHz": 55.4, "highest_NQR_line_MHz": 16.6}, "Pd2": {"Vzz_1e21_V_per_m2": -1.72, "asymmetry": 0.0, "isotope": "105Pd", "quadrupole_coupling_size_MHz": 27.5, "highest_NQR_line_MHz": 8.26}, "Al": {"Vzz_1e21_V_per_m2": 0.46, "asymmetry": 0.0, "Vzz_axis": "along c", "isotope": "27Al", "quadrupole_coupling_size_MHz": 1.62, "highest_NQR_line_MHz": 0.485}}}, "structure": {"cell": {"a": 3.049, "c": 15.38}, "sites": [["Pd", "2a", 0, 0, 0], ["Pd", "4e", 0, 0, 0.1886], ["Al", "4e", 0, 0, 0.3977]], "relaxed_in": "r²SCAN", "starting_structure": "a calculated one from the Alexandria database"}, "ground_state": {"method": "r²SCAN", "program": "our DFT code", "energy_above_hull_meV_per_atom": 18, "magnetic_order": "none"}, "notes_on_the_results": {"notes": ["By Löwdin's projections, Al's p orbital along the axis of Vzz holds 0.76 electrons, and the two across it 0.74 each on average. These counts move charge from anions to cations, so they compare only between sites with like neighbours, and to about 0.03 electron. In our tests an imbalance of under 0.2 electron followed the gradient poorly.", "The gradient at Pd1 and Pd2 is what is left of large parts that cancel. In our repeats of gradients over 0.3 × 10²¹ V/m² that passed our other checks, our DFT code's and VASP's sizes differed by over a quarter at 3 of 36 sites of Pd and 12 of 55 of Pt.", "At Pd1 and Pd2, a coarser mesh of k-points may change the gradient by up to a quarter, or by 0.04 × 10²¹ V/m² where it is small."]}, "run_times": {"this_property": ["Our DFT code, r²SCAN single point with electric field gradients (5 atoms, 6,561 k-points): 8 s on 16 vCPUs (AMD EPYC).", "Our DFT code, r²SCAN single point with electric field gradients (5 atoms, 2,700 k-points): 10 s on 4 vCPUs (AMD EPYC).", "Our DFT code, r²SCAN single point (5 atoms, 1,600 k-points): 11 s on 4 vCPUs (AMD EPYC).", "Together these used 3.5 vCPU-minutes."]}}